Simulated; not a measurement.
{"formula": "VCoRhZn", "space_group": "P4mm", "property": "magnetocrystalline anisotropy and orbital moments", "method": {"name": "r²SCAN with spin–orbit coupling, in the projected form, by second variation, summed by tetrahedra", "program": "dft", "known_error": "On 20 ferromagnetic metals in our tests, given their measured structures and orders, it had the measured easy direction for 16 and the anisotropy constant within a factor of two for 10, but another order can reverse its sign. r²SCAN has no unique form for spins that can tilt. On 60 random magnets with small cells, in the DFT code but with smearing, older PAW data and coarser k-meshes, the spin–orbit part in its multicollinear form, which we trust less, differed from the projected form's by a median of 21%, and had the other sign for 6. In the projected form, second variation came within 10% of self-consistent runs for 56 of the 58 of those that had both."}, "notes": ["In the calculated order, spins are opposed in half of the Co–Co pairs at 2.93 Å and in all at 4.15 Å. The real crystal's pattern can be another.", "The anisotropy is for 0 K, and includes the dipolar energy. We haven't tested the orbital moments against measurements.", "The remaining notes are on the crystal's structure and ground state.", "r²SCAN puts the magnetic metals Cr, Fe and Co too low in energy beside many of their compounds, so one that has been made can seem unstable, most of all where that element is among its competing phases.", "r²SCAN can give a metal moments that are too large, or that the real one lacks, and can choose the wrong order."], "caution": "The crystal's structure or ground state is in some doubt; see the notes after the results.", "structure": {"cell": {"a": 2.935, "c": 5.902}, "sites": [["V", "1a", 0, 0, 0], ["Co", "1b", 0.5, 0.5, 0.2307], ["Rh", "1b", 0.5, 0.5, 0.7516], ["Zn", "1a", 0, 0, 0.4745]], "relaxed_in": "r²SCAN", "starting_structure": "a calculated one from the Alexandria database"}, "values": {"anisotropy_constant_MJ_per_m3": 0.27, "anisotropy_energy_meV_per_magnetic_atom": 0.087, "easy_axis": "c", "hard_axis": "b", "direction_is_clear_of_the_k_point_error": true, "orbital_moments_μB": {"spins along c": {"Co": 0.055, "Rh": 0.003}, "spins along a": {"Co": 0.055, "Rh": 0.005}}}, "ground_state": {"method": "r²SCAN", "program": "dft", "energy_above_hull_meV_per_atom": 37, "magnetic_order": "antiferromagnetic"}, "notes_on_the_results": {"notes": ["Spin–orbit coupling is added to the collinear state by second variation. In r²SCAN the spin moments within atomic spheres are Co ±1.54, Rh ±0.07 μB.", "The easiest direction is c. Spins along a cost 0.087 meV per magnetic atom more, and along b, the hardest, 0.148. The barrier between the first two is K = 0.275 MJ/m³, to within about 0.048 from the k-points and how they are summed. The order has less symmetry than the crystal, and this is for the domain whose spins are reversed by the shortest step along b and kept by that along a.", "In meV per magnetic atom, the energy along a less that along c is made of +0.065 from spin–orbit coupling in second variation with smearing, +0.030 from removing the smearing and −0.008 from the dipolar fields between the atoms (without a sample's shape). Half the change in each element's spin–orbit energy is V −0.029, Co +0.023, Rh +0.053, Zn +0.015. That splits what two elements cause together equally between them, and would add up to the first part if second order were exact.", "Orbital moments are means over a site's atoms, projected on orthogonalised (Löwdin) atomic orbitals, in second variation, and positive where parallel to the atom's spin.", "The dipolar part is summed over the spin density of the run without spin–orbit coupling. It leaves out each atom's field on itself, taking an atom to be all the points that lie nearest to it. With touching spheres as the atoms, it would be −0.007 meV per magnetic atom, in place of −0.008.", "In its projected form, r²SCAN sees the spin density only along the direction that is being tested, so a tilt of the spins away from that direction has no exchange field.", "The finest k-mesh has 4,000 points. The directions' energies are summed on it by tetrahedra, which have no smearing but converge more slowly with the k-mesh. The density, the spin and orbital moments and the elements' shares have a Gaussian smearing of 0.1 eV. The PAW data and the cutoff, of 561 eV, are the defaults of the DFT code.", "The remaining notes are on the crystal's structure and ground state.", "In its magnetic order, a distortion strains the crystal by up to 0.3%, which is averaged out in the structure that is given."]}, "run_times": {"this_property": ["r²SCAN single point (8 atoms, 500 k-points, spin-polarised): 2.3 min on 4 vCPUs (Intel Xeon).", "NumPy and SciPy, dipolar sum over the spin density: 8 s on 4 vCPUs (Intel Xeon).", "r²SCAN single point with force-theorem magnetic anisotropy, continued from the converged state (8 atoms, 500 k-points, 4,000-point k-mesh for the non-self-consistent bands, spin-polarised): 16 min on 4 vCPUs (Intel Xeon).", "Together these used 76 vCPU-minutes."]}}